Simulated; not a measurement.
{"material": "amorphous Be₀.₆Zr₀.₄O₁.₄ on InP", "family": "amorphous insulators on silicon, germanium and other cubic channels", "design": {"channel": "InP", "host": "Be", "guest": "Zr", "share": 0.4, "nitrogen": 0}, "what": "one periodic stack of amorphous Be₀.₆Zr₀.₄O₁.₄ and InP(001), with two interfaces", "formula": "Be42In48Zr28O110P40", "method": "A stack is periodic, with two abrupt interfaces on InP(001), and has no native oxide, interlayer, hydrogen or fixed charge. Both of the channel's faces end in In. The insulator has just enough extra anions to take the electrons of the faces' cut bonds. The insulator was melted and quenched between the faces by the learned potential PET-MAD, with every mass set to 25 u, under restraints that keep the channel whole, its back bonds free of anions, the anions apart and the film unpolarised. Then r²SCAN relaxed it for up to about eight steps at one k-point, with the channel's inner planes held, and lined up the two sides by the potentials at their atoms. The insulator's edges are medians over 6 cells of the glass alone, which PET-MAD quenched and r²SCAN relaxed. They are from PBE0 with 1/ε∞ of exact exchange, in one snapshot of PET-MAD's zero-point and 300 K vibrations. The channel's edges are HSE06's at r²SCAN's lattice, with the valence edge raised as spin–orbit coupling raises r²SCAN's. The code is our DFT code, but for the channel's lattice and spin–orbit shift and the glass's ε∞, which are VASP's.", "check_against_measurements": {"summary": "This method failed its check, against internal photoemission from one group on 12 channels and photoemission from seven groups on silicon. Between channels, a change in the insulator's conduction edge over the channel's valence edge was 0.68 eV off (root mean square), where 0.5 was allowed and predicting no change gives 0.70. A change of insulator was 0.69 eV off for electrons, against 0.64, and 0.87 for holes, against 0.92. Without silica, both were about twice as far off as predicting no change. Against internal photoemission, the conduction edges of insulators other than silica lay 0.5 eV too low on silicon, on average, and 0.5 eV too high on germanium. Barriers for holes were 0.7 eV too high on average, and Al₂O₃'s and HfO₂'s on silicon 0.9 to 2.3 eV too high. Nine of the alloy channels weren't compared, SiGe among them. The channel's gap, which the barrier for electrons subtracts, is unchecked, as are the density, the permittivity and the bonds.", "properties": {}}, "caveats": ["The potential feels no long-range field, and it sets where the ions near the interface end up, and so the interface's dipole. Melting eight pairs again in r²SCAN moved their mean barriers by up to 0.7 eV, and the standard errors leave that out.", "A stack has a gap if r²SCAN gives it over 0.3 eV at its one k-point. The others are averaged in, and the mean is unsound if they are the majority.", "By our own rule, a cell is partly crystallised if its cations' strongest Bragg peak is over half a perfect crystal's. Glassy ones have 0.15 to 0.4 of it, and some lie between.", "The hybrid's gaps of these glasses can miss those of real films by about 2 eV either way. Silica's is 9.9 eV against a measured 8.9 (Afanas'ev and Stesmans, 2000)."], "this_stack": {"electron_barrier_ev": 2.707, "hole_barrier_ev": 2.41, "r2scan_gap_at_one_k_point_ev": 1.679}, "mean_of_all_stacks": {"electron_barrier_ev": 2.793, "hole_barrier_ev": 2.324, "percent_with_a_gap": 100.0}, "partly_crystallised": false, "strongest_bragg_peak_of_the_cations": 0.132, "mean_atom_of_the_channel_faces": {"bonds_to_insulator_anions": 2.375, "bonds_to_insulator_cations": 0.125, "bonds_along_the_face": 0.0, "share_with_under_four_bonds": 0.0}, "largest_force_left_ev_angstrom": 0.094, "quench_ps": 14.1, "structure_from_learned_potential": {"lattice_angstrom": [[11.81, 0.0, 0.0], [0.0, 11.81, 0.0], [0.0, 0.0, 31.013]], "sites_fractional": [["In", 0.0168, 0.035, 0.4768], ["In", 0.2638, 0.2528, 0.4714], ["In", 0.9776, 0.4945, 0.4785], ["In", 0.2261, 0.7788, 0.4862], ["In", 0.4712, 0.9731, 0.4862], ["In", 0.7918, 0.3158, 0.4784], ["In", 0.4932, 0.4772, 0.4843], ["In", 0.759, 0.7496, 0.4731], ["P", 0.1287, 0.3833, 0.431], ["P", 0.3869, 0.1165, 0.4285], ["P", 0.1183, 0.8849, 0.4275], ["P", 0.3724, 0.6316, 0.4384], ["P", 0.6245, 0.3773, 0.4271], ["P", 0.8746, 0.1428, 0.4307], ["P", 0.6211, 0.8796, 0.4339], ["P", 0.8746, 0.6229, 0.4236], ["In", 0.0051, 0.256, 0.3819], ["In", 0.2528, 0.0009, 0.3814], ["In", 0.002, 0.7522, 0.3809], ["In", 0.257, 0.5103, 0.3847], ["In", 0.5037, 0.2496, 0.3813], ["In", 0.7508, 0.0057, 0.3845], ["In", 0.4978, 0.746, 0.3853], ["In", 0.7465, 0.4992, 0.3796], ["P", 0.125, 0.125, 0.3332], ["P", 0.375, 0.375, 0.3332], ["P", 0.125, 0.625, 0.3332], ["P", 0.375, 0.875, 0.3332], ["P", 0.625, 0.125, 0.3332], ["P", 0.875, 0.375, 0.3332], ["P", 0.625, 0.625, 0.3332], ["P", 0.875, 0.875, 0.3332], ["In", 0.0, 0.0, 0.2856], ["In", 0.25, 0.25, 0.2856], ["In", 0.0, 0.5, 0.2856], ["In", 0.25, 0.75, 0.2856], ["In", 0.5, 0.0, 0.2856], ["In", 0.75, 0.25, 0.2856], ["In", 0.5, 0.5, 0.2856], ["In", 0.75, 0.75, 0.2856], ["P", 0.125, 0.375, 0.238], ["P", 0.375, 0.125, 0.238], ["P", 0.125, 0.875, 0.238], ["P", 0.375, 0.625, 0.238], ["P", 0.625, 0.375, 0.238], ["P", 0.875, 0.125, 0.238], ["P", 0.625, 0.875, 0.238], ["P", 0.875, 0.625, 0.238], ["In", 0.0, 0.25, 0.1904], ["In", 0.25, 0.0, 0.1904], ["In", 0.0, 0.75, 0.1904], ["In", 0.25, 0.5, 0.1904], ["In", 0.5, 0.25, 0.1904], ["In", 0.75, 0.0, 0.1904], ["In", 0.5, 0.75, 0.1904], ["In", 0.75, 0.5, 0.1904], ["P", 0.125, 0.125, 0.1428], ["P", 0.375, 0.375, 0.1428], ["P", 0.125, 0.625, 0.1428], ["P", 0.375, 0.875, 0.1428], ["P", 0.625, 0.125, 0.1428], ["P", 0.875, 0.375, 0.1428], ["P", 0.625, 0.625, 0.1428], ["P", 0.875, 0.875, 0.1428], ["In", 0.9919, 0.0092, 0.0972], ["In", 0.2483, 0.2558, 0.0927], ["In", 0.9995, 0.4998, 0.0926], ["In", 0.2582, 0.743, 0.0974], ["In", 0.5061, 0.9973, 0.0937], ["In", 0.7567, 0.2434, 0.0959], ["In", 0.5003, 0.498, 0.0947], ["In", 0.7524, 0.7466, 0.0936], ["P", 0.1248, 0.3825, 0.0397], ["P", 0.3847, 0.1313, 0.0454], ["P", 0.1245, 0.8753, 0.0597], ["P", 0.3797, 0.6262, 0.0467], ["P", 0.6295, 0.3657, 0.0508], ["P", 0.885, 0.1363, 0.0441], ["P", 0.6356, 0.8767, 0.0438], ["P", 0.8741, 0.6208, 0.0418], ["In", 0.0221, 0.2471, 0.9856], ["In", 0.2347, 0.0104, 0.0134], ["In", 0.0127, 0.7601, 0.006], ["In", 0.2382, 0.5305, 0.9954], ["In", 0.5062, 0.2618, 0.9965], ["In", 0.7899, 0.9852, 0.9986], ["In", 0.5157, 0.7408, 0.998], ["In", 0.7276, 0.4937, 0.9986], ["Zr", 0.2112, 0.2633, 0.8817], ["O", 0.6294, 0.4135, 0.6001], ["Be", 0.872, 0.368, 0.6317], ["O", 0.4811, 0.4641, 0.662], ["Be", 0.5884, 0.1814, 0.6137], ["O", 0.1015, 0.8664, 0.8935], ["Zr", 0.4137, 0.5007, 0.7215], ["O", 0.2472, 0.5449, 0.7129], ["Zr", 0.7305, 0.5273, 0.5577], ["O", 0.552, 0.1833, 0.9384], ["O", 0.0875, 0.5631, 0.6562], ["O", 0.7911, 0.8424, 0.584], ["O", 0.1422, 0.677, 0.9726], ["Zr", 0.2185, 0.0396, 0.5503], ["O", 0.4701, 0.6631, 0.6991], ["O", 0.1115, 0.9301, 0.6931], ["O", 0.3917, 0.3374, 0.5062], ["O", 0.3308, 0.8791, 0.8799], ["Be", 0.8551, 0.4921, 0.782], ["O", 0.1536, 0.1924, 0.5936], ["O", 0.6427, 0.0207, 0.6826], ["O", 0.1999, 0.9816, 0.6144], ["Be", 0.7362, 0.2862, 0.7893], ["O", 0.0873, 0.6409, 0.5029], ["Be", 0.6579, 0.1217, 0.9206], ["O", 0.2695, 0.6997, 0.5451], ["O", 0.5597, 0.5764, 0.7675], ["Be", 0.2279, 0.5765, 0.7606], ["O", 0.7488, 0.6276, 0.8969], ["O", 0.6653, 0.6451, 0.5127], ["O", 0.4983, 0.7834, 0.5461], ["Be", 0.972, 0.6952, 0.5242], ["O", 0.939, 0.9018, 0.9723], ["Zr", 0.8847, 0.173, 0.8757], ["O", 0.5756, 0.4416, 0.8635], ["Be", 0.1326, 0.8322, 0.727], ["Be", 0.8231, 0.5439, 0.6954], ["Zr", 0.6459, 0.4004, 0.6668], ["Zr", 0.9737, 0.5859, 0.6037], ["O", 0.5878, 0.8766, 0.621], ["Be", 0.7769, 0.8468, 0.8001], ["O", 0.4916, 0.0828, 0.6242], ["Be", 0.1831, 0.4952, 0.6189], ["O", 0.7002, 0.9549, 0.7896], ["O", 0.3356, 0.3284, 0.7198], ["O", 0.1506, 0.1395, 0.5011], ["Be", 0.0737, 0.4281, 0.7646], ["Be", 0.9232, 0.7048, 0.7392], ["O", 0.2433, 0.2832, 0.8187], ["O", 0.0915, 0.3156, 0.927], ["O", 0.2878, 0.5259, 0.9322], ["O", 0.0949, 0.3866, 0.7196], ["O", 0.7079, 0.013, 0.9409], ["Zr", 0.4424, 0.4532, 0.912], ["O", 0.2481, 0.8405, 0.7519], ["O", 0.4454, 0.0892, 0.8695], ["Zr", 0.743, 0.7599, 0.6344], ["Zr", 0.8355, 0.1383, 0.5785], ["Zr", 0.4773, 0.821, 0.6731], ["O", 0.0377, 0.2154, 0.8433], ["Be", 0.3826, 0.7454, 0.5667], ["O", 0.1026, 0.4774, 0.8775], ["O", 0.8919, 0.5886, 0.536], ["Be", 0.6748, 0.6785, 0.9325], ["O", 0.6178, 0.2358, 0.6598], ["O", 0.2988, 0.5626, 0.6209], ["O", 0.7616, 0.2585, 0.5434], ["O", 0.8557, 0.6368, 0.6526], ["O", 0.0374, 0.1944, 0.7615], ["O", 0.9245, 0.2543, 0.6166], ["O", 0.4586, 0.1335, 0.7073], ["O", 0.3141, 0.9262, 0.5116], ["O", 0.3243, 0.6358, 0.7839], ["Be", 0.0484, 0.2193, 0.6228], ["Zr", 0.2312, 0.7731, 0.9269], ["O", 0.6833, 0.5467, 0.706], ["O", 0.9683, 0.6896, 0.8766], ["O", 0.0487, 0.7289, 0.7205], ["Be", 0.3921, 0.0902, 0.6616], ["O", 0.2888, 0.9741, 0.8122], ["O", 0.5421, 0.2305, 0.5678], ["O", 0.37, 0.2831, 0.9061], ["Zr", 0.4588, 0.576, 0.8222], ["O", 0.0931, 0.7366, 0.8095], ["O", 0.2865, 0.1725, 0.6542], ["O", 0.1208, 0.5234, 0.5751], ["Be", 0.6457, 0.4741, 0.7532], ["O", 0.3976, 0.7736, 0.9488], ["O", 0.5985, 0.9272, 0.8704], ["O", 0.8197, 0.4093, 0.6742], ["O", 0.742, 0.4162, 0.7813], ["Zr", 0.4841, 0.7973, 0.8881], ["O", 0.9058, 0.8025, 0.5048], ["Be", 0.3286, 0.0139, 0.8612], ["O", 0.8888, 0.0432, 0.5292], ["O", 0.1652, 0.4949, 0.7906], ["Zr", 0.1482, 0.0999, 0.805], ["Be", 0.2898, 0.6906, 0.6324], ["O", 0.8404, 0.8816, 0.6733], ["O", 0.8367, 0.8025, 0.758], ["O", 0.4035, 0.4235, 0.7857], ["O", 0.867, 0.057, 0.7263], ["O", 0.8852, 0.5766, 0.7409], ["O", 0.0749, 0.1498, 0.6659], ["Be", 0.1125, 0.6811, 0.6802], ["O", 0.6948, 0.0913, 0.6054], ["Zr", 0.7428, 0.4616, 0.8793], ["O", 0.487, 0.6218, 0.8886], ["O", 0.0478, 0.9701, 0.801], ["O", 0.3247, 0.4739, 0.8564], ["Zr", 0.0452, 0.9971, 0.9336], ["Be", 0.6398, 0.315, 0.5545], ["O", 0.6453, 0.4149, 0.519], ["O", 0.6217, 0.2225, 0.7925], ["Zr", 0.9409, 0.8934, 0.5614], ["Be", 0.0162, 0.3889, 0.8968], ["Be", 0.1654, 0.6179, 0.5442], ["Zr", 0.4604, 0.2525, 0.759], ["Be", 0.2832, 0.4115, 0.8119], ["Be", 0.4544, 0.1811, 0.9039], ["O", 0.7302, 0.4192, 0.9393], ["O", 0.0916, 0.9332, 0.5297], ["O", 0.8628, 0.4569, 0.5957], ["Be", 0.6663, 0.9143, 0.9127], ["O", 0.459, 0.4159, 0.9728], ["Be", 0.5993, 0.6514, 0.717], ["Be", 0.9761, 0.2777, 0.8009], ["Zr", 0.3644, 0.9812, 0.7465], ["O", 0.4814, 0.5631, 0.5473], ["O", 0.0094, 0.7363, 0.5764], ["O", 0.9409, 0.007, 0.8777], ["O", 0.629, 0.8001, 0.9315], ["Be", 0.9124, 0.143, 0.7596], ["O", 0.2456, 0.12, 0.7483], ["O", 0.2121, 0.0956, 0.8746], ["Be", 0.4805, 0.0987, 0.5692], ["Be", 0.2532, 0.2783, 0.6184], ["O", 0.9301, 0.1507, 0.9376], ["Be", 0.616, 0.006, 0.6319], ["O", 0.8921, 0.356, 0.8826], ["O", 0.4625, 0.0886, 0.7863], ["Zr", 0.2695, 0.7883, 0.8166], ["O", 0.7078, 0.1493, 0.8744], ["O", 0.3913, 0.7595, 0.6173], ["O", 0.6531, 0.6463, 0.5952], ["Be", 0.8371, 0.6791, 0.8624], ["Zr", 0.5932, 0.067, 0.8272], ["O", 0.5643, 0.3745, 0.7299], ["Zr", 0.9888, 0.8538, 0.8452], ["O", 0.1241, 0.1088, 0.9774], ["Zr", 0.1867, 0.2438, 0.7082], ["Zr", 0.9669, 0.0013, 0.6764], ["Zr", 0.032, 0.5809, 0.8334], ["O", 0.8189, 0.8058, 0.8432], ["Zr", 0.435, 0.476, 0.6], ["Be", 0.5761, 0.1319, 0.6857], ["O", 0.6517, 0.7709, 0.6948], ["Be", 0.2307, 0.5412, 0.8855], ["O", 0.1951, 0.9155, 0.9601], ["O", 0.9438, 0.0171, 0.6119], ["O", 0.5411, 0.9971, 0.5465], ["O", 0.5009, 0.8916, 0.7339], ["Zr", 0.7288, 0.9201, 0.7237], ["Be", 0.2162, 0.8994, 0.6566], ["Be", 0.1524, 0.4675, 0.6862], ["O", 0.9711, 0.4132, 0.7937], ["O", 0.3465, 0.9516, 0.6768], ["O", 0.2021, 0.7588, 0.658], ["O", 0.1849, 0.3746, 0.6459], ["O", 0.3507, 0.3347, 0.5899], ["Be", 0.568, 0.6725, 0.547], ["O", 0.6311, 0.6228, 0.9742], ["O", 0.4479, 0.7556, 0.8258], ["Be", 0.4078, 0.2646, 0.5502], ["O", 0.8498, 0.214, 0.7976], ["Be", 0.5489, 0.8839, 0.571], ["Be", 0.1843, 0.1043, 0.633], ["O", 0.2287, 0.6735, 0.8711], ["O", 0.3631, 0.1356, 0.5484], ["O", 0.8532, 0.5646, 0.8296]]}, "structure_after_r2scan": {"lattice_angstrom": [[11.81, 0.0, 0.0], [0.0, 11.81, 0.0], [0.0, 0.0, 31.013]], "sites_fractional": [["In", 0.0139, 0.024, 0.4769], ["In", 0.2618, 0.2443, 0.474], ["In", 0.0011, 0.5163, 0.4724], ["In", 0.2332, 0.7696, 0.4844], ["In", 0.4689, 0.9693, 0.4858], ["In", 0.7336, 0.2658, 0.4731], ["In", 0.4892, 0.4736, 0.4853], ["In", 0.7543, 0.7424, 0.4735], ["P", 0.1266, 0.3762, 0.4323], ["P", 0.3821, 0.1119, 0.429], ["P", 0.117, 0.8788, 0.4278], ["P", 0.3719, 0.6274, 0.4384], ["P", 0.6081, 0.377, 0.4237], ["P", 0.8711, 0.1358, 0.4308], ["P", 0.6196, 0.8757, 0.4344], ["P", 0.8693, 0.6197, 0.4219], ["In", 0.0006, 0.2529, 0.3815], ["In", 0.2484, 0.9965, 0.3813], ["In", 0.0004, 0.7508, 0.38], ["In", 0.2553, 0.5079, 0.3842], ["In", 0.4932, 0.2407, 0.3792], ["In", 0.7467, 1.0, 0.3835], ["In", 0.4963, 0.7447, 0.385], ["In", 0.7435, 0.4934, 0.3782], ["P", 0.125, 0.125, 0.3332], ["P", 0.375, 0.375, 0.3332], ["P", 0.125, 0.625, 0.3332], ["P", 0.375, 0.875, 0.3332], ["P", 0.625, 0.125, 0.3332], ["P", 0.875, 0.375, 0.3332], ["P", 0.625, 0.625, 0.3332], ["P", 0.875, 0.875, 0.3332], ["In", 0.0, 0.0, 0.2856], ["In", 0.25, 0.25, 0.2856], ["In", 0.0, 0.5, 0.2856], ["In", 0.25, 0.75, 0.2856], ["In", 0.5, 0.0, 0.2856], ["In", 0.75, 0.25, 0.2856], ["In", 0.5, 0.5, 0.2856], ["In", 0.75, 0.75, 0.2856], ["P", 0.125, 0.375, 0.238], ["P", 0.375, 0.125, 0.238], ["P", 0.125, 0.875, 0.238], ["P", 0.375, 0.625, 0.238], ["P", 0.625, 0.375, 0.238], ["P", 0.875, 0.125, 0.238], ["P", 0.625, 0.875, 0.238], ["P", 0.875, 0.625, 0.238], ["In", 0.0, 0.25, 0.1904], ["In", 0.25, 0.0, 0.1904], ["In", 0.0, 0.75, 0.1904], ["In", 0.25, 0.5, 0.1904], ["In", 0.5, 0.25, 0.1904], ["In", 0.75, 0.0, 0.1904], ["In", 0.5, 0.75, 0.1904], ["In", 0.75, 0.5, 0.1904], ["P", 0.125, 0.125, 0.1428], ["P", 0.375, 0.375, 0.1428], ["P", 0.125, 0.625, 0.1428], ["P", 0.375, 0.875, 0.1428], ["P", 0.625, 0.125, 0.1428], ["P", 0.875, 0.375, 0.1428], ["P", 0.625, 0.625, 0.1428], ["P", 0.875, 0.875, 0.1428], ["In", 0.9918, 0.0091, 0.0969], ["In", 0.2478, 0.2543, 0.0922], ["In", 0.0035, 0.497, 0.0927], ["In", 0.2573, 0.7436, 0.0973], ["In", 0.5064, 0.9969, 0.0933], ["In", 0.7547, 0.2447, 0.0952], ["In", 0.4991, 0.4989, 0.0947], ["In", 0.7497, 0.7503, 0.0945], ["P", 0.1257, 0.3782, 0.0387], ["P", 0.3833, 0.1285, 0.0447], ["P", 0.1248, 0.8762, 0.0594], ["P", 0.3796, 0.6277, 0.0467], ["P", 0.6258, 0.3668, 0.0498], ["P", 0.8835, 0.1353, 0.0434], ["P", 0.635, 0.8761, 0.0425], ["P", 0.878, 0.6276, 0.0459], ["In", 0.0183, 0.2398, 0.9851], ["In", 0.2349, 0.0057, 0.0113], ["In", 0.0156, 0.7591, 0.0062], ["In", 0.2522, 0.5174, 0.9947], ["In", 0.4996, 0.2632, 0.9961], ["In", 0.7916, 0.983, 0.9972], ["In", 0.5162, 0.737, 0.9964], ["In", 0.7385, 0.503, 0.0051], ["Zr", 0.2057, 0.2513, 0.8814], ["O", 0.6421, 0.3967, 0.5991], ["Be", 0.8677, 0.3591, 0.6293], ["O", 0.4816, 0.4516, 0.6593], ["Be", 0.5826, 0.1718, 0.6148], ["O", 0.0979, 0.8538, 0.8922], ["Zr", 0.4073, 0.4895, 0.718], ["O", 0.2404, 0.5355, 0.7119], ["Zr", 0.732, 0.5145, 0.5548], ["O", 0.5462, 0.1778, 0.9389], ["O", 0.0833, 0.5551, 0.6562], ["O", 0.786, 0.8368, 0.584], ["O", 0.1417, 0.6704, 0.9742], ["Zr", 0.2156, 0.0282, 0.5499], ["O", 0.4645, 0.6517, 0.6962], ["O", 0.1033, 0.9224, 0.692], ["O", 0.3913, 0.331, 0.5071], ["O", 0.3259, 0.8725, 0.8796], ["Be", 0.8476, 0.4823, 0.7825], ["O", 0.1463, 0.1833, 0.5929], ["O", 0.6306, 0.0059, 0.6833], ["O", 0.1957, 0.9737, 0.614], ["Be", 0.7282, 0.2794, 0.7895], ["O", 0.0919, 0.6469, 0.5035], ["Be", 0.6506, 0.1139, 0.9207], ["O", 0.2717, 0.6939, 0.5458], ["O", 0.5517, 0.5703, 0.7651], ["Be", 0.2183, 0.568, 0.7592], ["O", 0.7479, 0.6211, 0.8992], ["O", 0.6612, 0.6315, 0.5108], ["O", 0.4996, 0.7725, 0.5465], ["Be", 0.9681, 0.6875, 0.5245], ["O", 0.9398, 0.8983, 0.9714], ["Zr", 0.8791, 0.1603, 0.8757], ["O", 0.5922, 0.407, 0.8875], ["Be", 0.1226, 0.8271, 0.7271], ["Be", 0.819, 0.5348, 0.6953], ["Zr", 0.6449, 0.3879, 0.6666], ["Zr", 0.9719, 0.5764, 0.6049], ["O", 0.584, 0.8667, 0.6206], ["Be", 0.7692, 0.8358, 0.8001], ["O", 0.485, 0.0731, 0.6241], ["Be", 0.1803, 0.4882, 0.6186], ["O", 0.6927, 0.9443, 0.7893], ["O", 0.3298, 0.3189, 0.718], ["O", 0.1462, 0.1301, 0.5013], ["Be", 0.0671, 0.4168, 0.7645], ["Be", 0.9183, 0.6954, 0.7393], ["O", 0.24, 0.2749, 0.8185], ["O", 0.0909, 0.3076, 0.9267], ["O", 0.2844, 0.5379, 0.93], ["O", 0.0891, 0.3763, 0.7193], ["O", 0.7015, 0.0053, 0.9408], ["Zr", 0.4359, 0.4466, 0.9109], ["O", 0.2354, 0.8398, 0.7523], ["O", 0.4396, 0.0838, 0.8697], ["Zr", 0.7391, 0.7514, 0.6341], ["Zr", 0.8277, 0.1243, 0.5777], ["Zr", 0.4731, 0.8134, 0.6736], ["O", 0.0323, 0.2041, 0.8427], ["Be", 0.3824, 0.7398, 0.5672], ["O", 0.0992, 0.4699, 0.8769], ["O", 0.8952, 0.5698, 0.5287], ["Be", 0.6711, 0.6704, 0.9334], ["O", 0.6125, 0.2237, 0.6612], ["O", 0.2966, 0.5548, 0.6219], ["O", 0.7503, 0.2371, 0.5389], ["O", 0.8523, 0.628, 0.6525], ["O", 0.0279, 0.1837, 0.7613], ["O", 0.9157, 0.2438, 0.614], ["O", 0.4505, 0.1238, 0.7073], ["O", 0.3129, 0.9179, 0.511], ["O", 0.3077, 0.6373, 0.782], ["Be", 0.0387, 0.2064, 0.6209], ["Zr", 0.2273, 0.7574, 0.9271], ["O", 0.6782, 0.5367, 0.7047], ["O", 0.9623, 0.6791, 0.8767], ["O", 0.0427, 0.7212, 0.7198], ["Be", 0.3841, 0.0802, 0.6612], ["O", 0.2828, 0.9708, 0.8124], ["O", 0.5369, 0.2233, 0.5692], ["O", 0.3639, 0.2773, 0.905], ["Zr", 0.4411, 0.5816, 0.817], ["O", 0.0801, 0.7263, 0.8081], ["O", 0.2793, 0.1639, 0.6535], ["O", 0.1207, 0.5202, 0.5748], ["Be", 0.6388, 0.4659, 0.7518], ["O", 0.3963, 0.7597, 0.9461], ["O", 0.5913, 0.9196, 0.8708], ["O", 0.8181, 0.4011, 0.6721], ["O", 0.7351, 0.4074, 0.7788], ["Zr", 0.4781, 0.7888, 0.886], ["O", 0.9014, 0.7927, 0.505], ["Be", 0.3231, 0.006, 0.8618], ["O", 0.8822, 0.0305, 0.5282], ["O", 0.1589, 0.4853, 0.7898], ["Zr", 0.1397, 0.0894, 0.8045], ["Be", 0.2869, 0.684, 0.6327], ["O", 0.8357, 0.8735, 0.6726], ["O", 0.8312, 0.7929, 0.758], ["O", 0.3941, 0.4207, 0.7834], ["O", 0.8583, 0.0479, 0.7262], ["O", 0.88, 0.5674, 0.7409], ["O", 0.0669, 0.1418, 0.6647], ["Be", 0.1097, 0.6726, 0.6806], ["O", 0.6889, 0.0817, 0.6067], ["Zr", 0.7549, 0.4507, 0.8911], ["O", 0.4897, 0.6104, 0.8807], ["O", 0.0435, 0.9572, 0.8006], ["O", 0.3223, 0.4683, 0.855], ["Zr", 0.0477, 0.9893, 0.9321], ["Be", 0.6367, 0.3067, 0.5564], ["O", 0.6437, 0.4011, 0.5178], ["O", 0.6124, 0.2174, 0.7933], ["Zr", 0.9366, 0.8845, 0.5613], ["Be", 0.0157, 0.3799, 0.897], ["Be", 0.1663, 0.6174, 0.5457], ["Zr", 0.453, 0.2444, 0.7586], ["Be", 0.2767, 0.4033, 0.811], ["Be", 0.4505, 0.1768, 0.9039], ["O", 0.7898, 0.4229, 0.951], ["O", 0.0876, 0.9247, 0.5307], ["O", 0.8666, 0.448, 0.5931], ["Be", 0.6585, 0.9059, 0.9134], ["O", 0.4263, 0.4113, 0.9739], ["Be", 0.5934, 0.6411, 0.7158], ["Be", 0.9678, 0.2671, 0.8009], ["Zr", 0.3571, 0.9739, 0.7466], ["O", 0.4831, 0.5517, 0.5486], ["O", 0.9992, 0.7236, 0.5755], ["O", 0.9369, 0.9969, 0.8764], ["O", 0.6219, 0.7909, 0.9321], ["Be", 0.9031, 0.1342, 0.7597], ["O", 0.2371, 0.1128, 0.7478], ["O", 0.2043, 0.0841, 0.8755], ["Be", 0.4754, 0.0893, 0.5696], ["Be", 0.2441, 0.2697, 0.6175], ["O", 0.9279, 0.1394, 0.9369], ["Be", 0.6093, 0.9952, 0.6322], ["O", 0.8935, 0.3421, 0.882], ["O", 0.4572, 0.0807, 0.7858], ["Zr", 0.2549, 0.7879, 0.8167], ["O", 0.7015, 0.1399, 0.8744], ["O", 0.3872, 0.7543, 0.6174], ["O", 0.6588, 0.6346, 0.593], ["Be", 0.8304, 0.6675, 0.8625], ["Zr", 0.5865, 0.0595, 0.8274], ["O", 0.5568, 0.366, 0.7291], ["Zr", 0.9799, 0.8419, 0.8458], ["O", 0.1253, 0.1036, 0.9748], ["Zr", 0.1801, 0.234, 0.7073], ["Zr", 0.96, 0.9947, 0.6761], ["Zr", 0.0243, 0.571, 0.833], ["O", 0.8097, 0.7934, 0.843], ["Zr", 0.4268, 0.4651, 0.5993], ["Be", 0.5683, 0.1195, 0.6864], ["O", 0.6467, 0.7611, 0.6945], ["Be", 0.2266, 0.5367, 0.8837], ["O", 0.194, 0.9056, 0.9587], ["O", 0.9387, 0.0092, 0.6111], ["O", 0.5377, 0.9888, 0.5467], ["O", 0.4872, 0.8758, 0.7348], ["Zr", 0.7264, 0.9105, 0.7241], ["Be", 0.2117, 0.8923, 0.6564], ["Be", 0.146, 0.4571, 0.6858], ["O", 0.9645, 0.4017, 0.7934], ["O", 0.3393, 0.9441, 0.6765], ["O", 0.1975, 0.751, 0.6576], ["O", 0.1786, 0.368, 0.6449], ["O", 0.3423, 0.3248, 0.5894], ["Be", 0.5695, 0.6614, 0.5478], ["O", 0.6255, 0.6096, 0.9737], ["O", 0.4349, 0.7573, 0.8229], ["Be", 0.4042, 0.256, 0.5507], ["O", 0.8412, 0.2046, 0.7976], ["Be", 0.5479, 0.8748, 0.5708], ["Be", 0.1776, 0.0961, 0.6321], ["O", 0.2234, 0.6673, 0.8683], ["O", 0.3598, 0.1276, 0.5474], ["O", 0.8473, 0.5521, 0.8306]]}, "definitions": "The barrier for holes is the channel's valence edge less the insulator's, and that for electrons is the insulator's conduction edge less the channel's. By our own rule, the glass's valence edge passes over one filled level for every 20 anions, which in oxides usually puts it 0.2 to 0.7 eV under the highest, and with nitrogen can put it further. Its conduction edge passes over up to as many empty levels that are spread over fewer than ten atoms.", "run_times": ["r²SCAN and HSE06 on the channel's crystal in our DFT code (8 atoms): 28 s on 16 vCPUs (AMD EPYC).", "melt, quench and vibrations of the glass with PET-MAD, 6 runs (120 atoms): 2,564 to 3,360 s each on 4 vCPUs (AMD EPYC).", "r²SCAN relaxation of the glass in our DFT code, 6 runs (120 atoms): 174 to 343 s each on 16 vCPUs (AMD EPYC, Intel Xeon).", "levels of the glass in our DFT code, once with HSE06 and twice with dielectric-dependent PBE0, 6 runs (120 atoms): 174 to 747 s each on 16 vCPUs (AMD EPYC, Intel Xeon).", "melt and quench of the insulator on the channel with PET-MAD, 10 runs (268 atoms): 1,334 to 3,686 s each on 16 vCPUs (AMD EPYC).", "r²SCAN relaxation of the stack in our DFT code, 10 runs (268 atoms): 171 to 715 s each on 16 vCPUs (AMD EPYC, Intel Xeon)."]}